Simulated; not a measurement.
{"formula": "SrSn3Te4", "space_group": "P4/mmm", "property": "refractive index and optical absorption", "method": {"name": "r²SCAN+rVV10 by independent particles, moved to HSE06's gap, without excitons, local fields, phonons or spin–orbit coupling", "program": "dft", "known_error": "In our test on PbTe, whose gap spin–orbit coupling nearly closes, this method falsely made it a solar cell of 28% efficiency."}, "notes": ["If p, d or f levels of Te form a band edge, spin–orbit coupling mixes them, which can shrink the spread between polarisations.", "The remaining notes are on the crystal's structure and ground state.", "The ground state's two gaps alone don't show whether spin–orbit coupling has inverted the bands.", "With spin–orbit coupling a gap in r²SCAN+rVV10 is usually too narrow, unless the bands are inverted, so it needn't be nearer the real one than the gap without."], "caution": "Some of these results are doubtful; see the notes after them.", "values": {"refractive_index_at_long_wavelengths": 5.24, "electronic_permittivity": 27.5, "refractive_index_at_589_nm": 3.27, "refractive_index_at_589_nm_by_polarisation": {"across c": 2.95, "along c": 4.19}, "birefringence_at_long_wavelengths": 0.89, "birefringence_at_589_nm": 1.237, "abbe_number": null, "onset_of_direct_absorption_at_1_per_μm_eV": 0.69, "onset_above_band_gap_eV": 0.16, "onset_of_direct_absorption_at_10_per_μm_eV": 1.04, "direct_absorption_at_589_nm_per_μm": 100, "efficiency_of_an_ideal_solar_cell_0.5_μm_thick_by_direct_absorption_percent": 14.7}, "structure": {"cell": {"a": 4.54, "c": 12.906}, "sites": [["Sr", "1a", 0, 0, 0], ["Sn", "1b", 0, 0, 0.5], ["Sn", "2h", 0.5, 0.5, 0.2534], ["Te", "1c", 0.5, 0.5, 0], ["Te", "1d", 0.5, 0.5, 0.5], ["Te", "2g", 0, 0, 0.2566]], "relaxed_in": "r²SCAN+rVV10", "starting_structure": "a calculated one, made by putting other elements into a structure from the Materials Project or the Crystallography Open Database and relaxing it with the learned potential PET-OMat"}, "ground_state": {"method": "r²SCAN+rVV10", "program": "dft", "energy_above_hull_meV_per_atom": 28, "magnetic_order": "none"}, "notes_on_the_results": {"notes": ["Spin–orbit coupling takes much of HSE06's gap, so this spectrum, which lacks it, may be far from the real one.", "Every transition is moved up by 0.15 eV, which makes the least direct gap 0.53 eV, as in HSE06. That is also its band gap.", "The transition across r²SCAN+rVV10's least direct gap, at X, is allowed: its Kane energy 2|p|²/m is 1.70 eV, as a mean over polarisations (2.6 across c and 0.00 along c). Another strong transition lies only 0.04 eV higher, and isn't counted.", "Some polarisation reaches 1 per μm at 0.62 eV, and at 0.71 eV all of them do, a spread of 0.09 eV. By axis, it is first reached at 0.71 eV across c and 0.62 eV along c.", "Up to 8 eV, the mean ε₂, smoothed, has peaks of 50 at 1.9 eV and 5.0 at 7.1 eV.", "Light of 589 nm lies above the direct gap, so the index there is the real part of a complex one, which we haven't tested and which can change fast with the wavelength. The mean index doesn't rise from 656 nm to 486, where it is 5.62 and 3.04, so it has no Abbe number.", "Sunlight (AM1.5G) offers 66.0 mA/cm² above the band gap of 0.53 eV, of which a film 500 nm thick on a mirror, with no reflection at its front, absorbs 60.9. With only the radiative loss of a perfect absorber with that gap, a film's efficiency would be 14.7%.", "Spin–orbit coupling, which is left out, narrows the least direct gap by 0.26 eV, and may move the onsets by as much. A solar cell's efficiency could be far from this one.", "Spin–orbit coupling may invert these bands, which would make this spectrum's edge false.", "The onsets share the error of HSE06's gap. In our tests on 27 semiconductors to which it gave under 1 eV, HSE06 missed the measured gap by 0.2 eV on average.", "The remaining notes are on the crystal's structure and ground state.", "In r²SCAN+rVV10, a gap as narrow as this crystal's is often half the real one, or less."]}, "run_times": {"this_property": ["HSE06 single point with band energies (8 atoms, 72 k-points, bands at 5 k-points): 26 s on 16 vCPUs (AMD EPYC).", "r²SCAN+rVV10 single point with independent-particle optics, 2 runs (8 atoms, 128 k-points): 25 s (1 k-point for the optics, 17 empty bands) and 5.4 min (52 empty bands) on 4 vCPUs (AMD EPYC).", "Together these used 30 vCPU-minutes."]}}